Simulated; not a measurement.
{"formula": "Zr5Ru4Ag", "space_group": "P4/mmm", "property": "Bader charges", "method": {"name": "r²SCAN, with Bader's analysis of the density", "program": "our DFT code", "known_error": "In our tests on over 100 crystals, our DFT code's and VASP's mean charges of an element differed by 0.01 e in the median, and by about 0.3 e at most, in perchlorates, where our DFT code's match a calculation with all the electrons."}, "notes": ["Sites are numbered by element in the order of the structure's list, and are given only where an element's atoms differ by 0.05 e or more.", "A Bader charge is not an oxidation state: in a salt it's usually smaller, and in an alloy it also counts how the atoms share the space.", "Our own script averages the atoms' charges, and gives any maximum of the density on a bond between two like atoms of a non-metal or metalloid to those atoms.", "Electrons between the atoms, as in an electride, count as an atom's unless the density has a maximum there."], "structure": {"cell": {"a": 3.247, "c": 16.979}, "sites": [["Zr", "1a", 0, 0, 0], ["Zr", "2g", 0, 0, 0.1931], ["Zr", "2g", 0, 0, 0.3862], ["Ru", "2h", 0.5, 0.5, 0.0963], ["Ru", "2h", 0.5, 0.5, 0.2902], ["Ag", "1d", 0.5, 0.5, 0.5]], "relaxed_in": "r²SCAN", "starting_structure": "a calculated one from the Alexandria database"}, "values": {"mean_charges_e": {"Zr": 1.51, "Ru": -1.6, "Ag": -1.15}, "charges_of_unlike_sites_e": {"Zr1": 1.55, "Zr2": 1.54, "Zr3": 1.46, "Ru1": -1.57, "Ru2": -1.64}, "mean_basin_volumes_Å3": {"Zr": 13.7, "Ru": 21.9, "Ag": 23.1}}, "ground_state": {"method": "r²SCAN", "program": "our DFT code", "energy_above_hull_meV_per_atom": 36, "magnetic_order": "none"}, "run_times": {"this_property": ["Our DFT code, r²SCAN single point with Bader charges (10 atoms, 484 k-points): 26 s on 4 vCPUs (AMD EPYC)."]}}